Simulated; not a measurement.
{"formula": "ZnNi4O5", "space_group": "C2/m", "property": "dielectric response", "method": {"name": "r²SCAN+U (U = 2.4 eV on Ni) finite displacements for the vibrations and the Born charges, by forces and Berry phases, and HSE06 perturbation theory for the electronic permittivity, at 0 K, in its magnetic order", "program": "dft", "known_error": "In our tests of this method on magnetic insulators in which HSE06 gave a value, most of them with a U, the electronic permittivity was typically 5% from the measured one (12 crystals, whose mean errors reached 10%), and the static one typically 7% (15, many measured at room temperature, whose mean errors reached 21%)."}, "notes": ["The indices and the reflectance, at normal incidence, hold well below the gap and above the vibrations, and the polarisability is by Clausius and Mossotti's relation. A single permittivity is a mean over directions, and the single index and the reflectance follow from the mean electronic permittivity. The principal indices are listed lowest first, and the birefringence is their spread.", "Tensors have x along a and y in the plane of a and b, and a Born tensor is that of the atom at its site's listed position, with a row for each direction of the field. An element's sites are numbered in the structure's order.", "The listed frequencies are harmonic, at Γ and transverse, with each degenerate set given once. Stability away from Γ wasn't calculated.", "The remaining notes are on the crystal's structure and ground state.", "In our tests on oxides of divalent Mn or Ni, the gap in r²SCAN with a U was mostly too narrow, by up to 1.8 eV.", "r²SCAN+U can choose the wrong magnetic order, or give one to a crystal that really has none."], "caution": "Some of these results are doubtful; see the notes after them.", "values": {"static_permittivity": 13.4, "electronic_permittivity": 4.93, "ionic_permittivity": 8.44, "refractive_index": 2.22, "principal_refractive_indices": [2.218, 2.219, 2.223], "birefringence": 0.004, "reflectance_below_the_gap": 0.144, "electronic_polarisability_Å3_per_formula_unit": 12.5, "static_permittivity_tensor": [[13.3, 0, -0.3], [0, 13.4, 0], [-0.3, 0, 13.4]], "electronic_permittivity_tensor": [[4.93, 0, -0.01], [0, 4.92, 0], [-0.01, 0, 4.93]], "born_charges_e": [{"site": "Zn", "mean": 2.48, "tensor": [[2.52, 0, -0.04], [0, 2.41, 0], [-0.02, 0, 2.51]]}, {"site": "Ni1", "mean": 2.16, "tensor": [[2.12, 0, -0.03], [0, 2.16, 0], [-0.03, 0, 2.19]]}, {"site": "Ni2", "mean": 2.16, "tensor": [[2.18, 0, 0.01], [0, 2.16, 0], [-0.01, 0, 2.14]]}, {"site": "O1", "mean": -2.18, "tensor": [[-2.18, 0, -0.02], [0, -2.18, 0], [0.04, 0, -2.17]]}, {"site": "O2", "mean": -2.21, "tensor": [[-2.23, 0, 0.04], [0, -2.23, 0], [0.02, 0, -2.16]]}, {"site": "O3", "mean": -2.26, "tensor": [[-2.24, 0, 0.02], [0, -2.21, 0], [0, 0, -2.33]]}], "infrared_active_frequencies_cm-1": [139, 168, 189, 189, 265, 284, 353, 360, 363, 363, 384, 384, 395, 517, 521], "permittivity_that_each_adds": [0.32, 0.19, 0.2, 0.07, 0.09, 0.17, 0.01, 2.37, 1.67, 1.54, 0.89, 0.85, 0.07, 0.0, 0.0], "other_optical_frequencies_cm-1": [164, 189, 205, 216, 272, 299, 328, 358, 379, 389, 517, 524], "highest_polar_longitudinal_frequency_cm-1": 588}, "structure": {"cell": {"a": 9.851, "b": 2.973, "c": 7.268, "beta": 119.47}, "sites": [["Zn", "2a", 0, 0, 0], ["Ni", "4i", 0.2002, 0, 0.799], ["Ni", "4i", 0.4003, 0, 0.5996], ["O", "2c", 0, 0, 0.5], ["O", "4i", 0.2009, 0, 0.3021], ["O", "4i", 0.3989, 0, 0.1023]], "relaxed_in": "r²SCAN+U (U = 2.4 eV on Ni)", "starting_structure": "a calculated one from the Materials Project"}, "ground_state": {"method": "r²SCAN+U", "program": "dft", "energy_above_hull_meV_per_atom": 25, "magnetic_order": "antiferromagnetic"}, "notes_on_the_results": {"notes": ["Perturbation theory here doesn't take r²SCAN with spin, so the electronic permittivity is HSE06's, on the same structure. The field's k-mesh was a little too coarse. So HSE06's response is corrected by half of the change that PBEsol+U shows from that mesh to a converged one, since HSE06's electronic permittivity changed by about that share in our tests. Uncorrected, the mean electronic permittivity is 4.89.", "Of the 8.44 that the ions add to the mean permittivity, 2.37 comes from the vibration at 360 cm⁻¹ (kinetic energy 77% O and 23% Ni), 1.67 from that at 363 cm⁻¹ (81% O and 18% Ni) and 1.54 from that at 363 cm⁻¹ (83% O and 16% Ni). The lowest vibration that adds 0.1 or more is at 139 cm⁻¹ (75% Zn and 20% Ni), and adds 0.32. The polar vibrations' mean frequency, weighted by what each adds and taken over inverse squares, is 307 cm⁻¹.", "The lowest optical vibration's kinetic energy is 75% Zn and 20% Ni, and the highest one's 97% O.", "The structure's symmetry forbids piezoelectricity.", "For comparison, the crystal was relaxed again and calculated wholly in PBEsol, with a U of 6.2 eV on Ni. Its volume there is 0.2% smaller. That gives a mean electronic permittivity of 5.71 and a static one of 14.5, with the lowest vibration at 135 cm⁻¹. That relaxation, and any run in PBEsol with phonons or Berry phases, count in this record's times, but not in its values."]}, "run_times": {"this_property": ["r²SCAN+U finite-difference Γ-point phonons with their ground state (20 atoms, 96 k-points, spin-polarised): 21 min on 16 vCPUs (AMD EPYC).", "r²SCAN+U single point with Berry-phase polarisation, 21 runs (20 atoms, 300 k-points, spin-polarised): 2.5 to 7.3 min each on 16 vCPUs (AMD EPYC), summing to 1.8 h.", "HSE06 single point (20 atoms, 24 k-points, spin-polarised): 17 s on 16 vCPUs (AMD EPYC).", "HSE06 DFPT permittivity and Born charges with their ground state (20 atoms, 24 k-points, spin-polarised): 30 min on 16 vCPUs (AMD EPYC).", "PBEsol+U single point (20 atoms, 60 k-points, spin-polarised): 14 s on 4 vCPUs (AMD EPYC).", "PBEsol+U single point, 2 runs (20 atoms, 225 k-points, spin-polarised): 9 to 11 s each on 16 vCPUs (AMD EPYC).", "PBEsol+U single point with band energies, 4 runs (20 atoms, 225 k-points, spin-polarised): from 12 s (bands at 22 k-points) to 26 s (bands at 159 k-points) on 16 vCPUs (AMD EPYC), summing to 75 s.", "PBEsol+U DFPT permittivity and Born charges with their ground state (20 atoms, 24 k-points, spin-polarised): 83 s on 16 vCPUs (AMD EPYC).", "PBEsol+U DFPT permittivity and Born charges with their ground state (20 atoms, 96 k-points, 864-point k-mesh for the field's response in a reduced basis, spin-polarised): 14 min on 32 vCPUs (Intel Xeon).", "PBEsol+U relaxation (20 atoms, 60 k-points, spin-polarised, 5 steps): 14 s on 16 vCPUs (AMD EPYC).", "PBEsol+U DFPT Γ-point phonons, permittivity and Born charges with their ground state (20 atoms, 96 k-points, 864-point k-mesh for the field's response in a reduced basis, spin-polarised): 62 min on 32 vCPUs (Intel Xeon).", "Together these used 84 vCPU-hours."]}}